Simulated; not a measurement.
{"formula": "Ti6VRu5", "space_group": "Immm", "property": "electric field gradients and quadrupole couplings", "method": {"name": "r²SCAN", "program": "dft", "known_error": "In our tests on 74 crystals, none a known magnet or with a U, 83 quadrupole couplings lay typically 10% from the measured ones, but small ones can be far off, and in four salts with nearly degenerate d orbitals Fe's Mössbauer splittings were mostly 1.6 to 3 times too large."}, "notes": ["The gradients are for atoms at rest. Vzz is the tensor's principal value of largest size. A coupling is the size of eQVzz/h, for the isotope's tabulated quadrupole moment Q (Stone, IAEA, INDC(NDS)-0833, 2021). A site's number counts its element's sites in the structure's order.", "The remaining notes are on the crystal's structure and ground state.", "r²SCAN can give a metal moments that are too large, or that the real one lacks, and can choose the wrong order."], "caution": "Some of these results are doubtful; see the notes after them.", "values": {"sites": {"Ti1": {"Vzz_1e21_V_per_m2": -1.13, "asymmetry": 0.97, "isotope": "49Ti", "quadrupole_coupling_size_MHz": 6.76, "highest_NQR_line_MHz": 1.3}, "Ti2": {"Vzz_1e21_V_per_m2": 1.2, "asymmetry": 0.12, "isotope": "49Ti", "quadrupole_coupling_size_MHz": 7.19, "highest_NQR_line_MHz": 1.54}, "V": {"Vzz_1e21_V_per_m2": 0.26, "asymmetry": 0.38, "Vzz_axis": "along a", "isotope": "51V", "quadrupole_coupling_size_MHz": 0.329, "highest_NQR_line_MHz": 0.07}, "Ru1": {"Vzz_1e21_V_per_m2": -4.93, "asymmetry": 0.15, "isotope": "101Ru", "quadrupole_coupling_size_MHz": 54.8, "highest_NQR_line_MHz": 16.4}, "Ru2": {"Vzz_1e21_V_per_m2": 2.33, "asymmetry": 0.17, "isotope": "101Ru", "quadrupole_coupling_size_MHz": 25.9, "highest_NQR_line_MHz": 7.72}, "Ru3": {"Vzz_1e21_V_per_m2": null}}}, "structure": {"cell": {"a": 4.353, "b": 6.161, "c": 13.071}, "sites": [["Ti", "4g", 0, 0.2546, 0], ["Ti", "8l", 0, 0.248, 0.3314], ["V", "2b", 0, 0.5, 0.5], ["Ru", "2c", 0.5, 0.5, 0], ["Ru", "4i", 0, 0, 0.165], ["Ru", "4j", 0.5, 0, 0.3328]], "relaxed_in": "r²SCAN", "starting_structure": "a calculated one from the Alexandria database"}, "ground_state": {"method": "r²SCAN", "program": "dft", "energy_above_hull_meV_per_atom": 0, "magnetic_order": "antiferromagnetic"}, "notes_on_the_results": {"notes": ["In 10²¹ V/m², Vzz comes out as −0.24 (asymmetry 0.84) at Ru3. That isn't given as a value, since it changes much with the k-points.", "At V, a coarser mesh of k-points changes the gradient by 12%.", "By Löwdin's projections, V's d orbitals hold 3.92 electrons, and dxy + dx²−y² − (dxz + dyz)/2 − dz² is +0.01, with z along the axis of Vzz. These counts move charge from anions to cations, so they compare only between sites with like neighbours, and to about 0.03 electron. A positive imbalance makes Vzz more positive, but uneven p orbitals, which aren't counted, often outweigh it.", "At Ti1, Ti2, Ru1 and Ru2, a coarser mesh of k-points may change the gradient by up to a quarter, or by 0.04 × 10²¹ V/m² where it is small.", "The gradients are those of the magnetic state, whose order, uneven filling of the orbitals or slight distortion can give a site a gradient or an asymmetry that the structure's symmetry forbids. Where it makes a site's atoms differ, the largest is given. Vzz runs from +1.13 to +1.20 at Ti2. An NQR line leaves out the hyperfine field of that order, which would split it.", "Where the asymmetry is near 1, Vzz's sign and axis say little."]}, "run_times": {"this_property": ["r²SCAN single point with electric field gradients, 2 runs (24 atoms, spin-polarised): 77 s (288 k-points) and 2.9 min (600 k-points) on 16 vCPUs (AMD EPYC).", "r²SCAN single point (24 atoms, 288 k-points, spin-polarised): 91 s on 16 vCPUs (AMD EPYC).", "Together these used 91 vCPU-minutes."]}}